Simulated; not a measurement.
{"film": "amorphous In–Zn oxide (In:Zn = 2:1)", "defect": "one added H", "method": "Plane-wave PAW DFT in VASP 6.6.1, with the potentials In_d, Ga_d_GW, Zn, O and H, at 450 eV, in a periodic amorphous cell of about 72 metal atoms, made self-consistent at the one k-point (¼, ¼, ¼). Each run begins with a rough one in PBEsol, which in a charged cell gives a BRMIX warning, as it starts from neutral atoms. Every run is a single point at a structure that r²SCAN relaxed in our DFT code, in a cell that a learned potential had quenched. A defect's structure is a minimum from a search about one site. It needn't be the lowest there, nor its charge the stable one. The cell has one defect for about 100 O, and a uniform background cancels any charge. Its O are matched to the perfect film's by the least movement, which also names any vacant site, and a distance from the defect is from the nearest of that site and its H. r²SCAN and LAK are meta-GGAs, and HSE06 is a screened hybrid. A quadrupole coupling, as NMR sees it, is C_Q = eQV_zz/h, where V_zz is the largest principal value in size of the electric field gradient at the nucleus, with the atoms at rest and no spin. η is that tensor's asymmetry, from 0 to 1, and near 1 the sign of C_Q means little. Q is 2.85783 for ²H, −25.58 for ¹⁷O, 772 for ¹¹⁵In, 107 for ⁷¹Ga and 122 for ⁶⁷Zn, in mb (Pyykkö, Mol. Phys. 116, 1328, 2018), the last good to 8%. The cores are frozen, so their polarisation is left out. The atoms described are any H, any hydroxyl's O, the nearest metal to any H on metal and, where electrons are trapped, the nearby metal or pair of metals whose spheres gain most s electrons in r²SCAN. Beside an H, those must also match the metals that hold the electrons in our DFT code. If that leaves no O or no metal, the most changed one is added, which is that within 4 Å whose 1s level the defect moves most, up or down. In, Ga and Zn count as bonded to O within 2.65, 2.35 and 2.5 Å, and to H within 2.45, 2.2 and 2.25, and H to O within 1.3.", "film's_making": "The film is modelled by 8 cubic, periodic and stoichiometric cells of 168 atoms, with no surface and no hydrogen of their own. A learned potential cooled each from a melt, at 30 K/ps from 1,900 to 700 K, at no pressure. Most compositions were cooled more slowly, but those like this one then tend to crystallise. r²SCAN relaxed the cells to zero pressure, though a cube keeps a shear stress of about 1 GPa, and aged them: it put a vacancy (neutral, and +2) or a proton at each O, or a hydride beside each metal atom, relaxed, undid that and relaxed again, and kept any form that was over 0.04 eV lower with no O–O or metal–metal bond. A wider search can still find lower ones. A sputtered or ALD film isn't made so, and its structure may differ.", "known_errors": "Against PySCF's r²SCAN with all electrons in 11 small molecules, the gradients at In, Ga and Zn were on average 10 to 12% too small with the usual potentials, and 2 to 4% with semicore ones, which free the next s and p shells. With either they were about 4% too small at O, and 3% too large at H. In four cells of amorphous InGaZnO₄, semicore potentials raised In's by 10%, Ga's by 9% and Zn's by 4%. No value here is corrected for that. In five defects' cells with the usual potentials, a cutoff of 600 eV or four k-points moved an element's in r²SCAN by under 1% on average. No larger cell was tried, and no second code has repeated a film.", "lab_check": "Against seven measured couplings of Zn, Ga and O in crystalline oxides and hydroxides, r²SCAN's median miss was 20%, which misses our bar of 15%, LAK's 20% and HSE06's 18%. r²SCAN's were 20 to 26% too small at three Ga, 43% at the one Zn, and up to 17% too large at three O. With semicore potentials, which we tried afterwards, its median miss was 18%. We found none at In or H, or in a film.", "series": "Quadrupole couplings: added H atoms in amorphous In–Zn oxide (In:Zn = 2:1)", "cell": {"name": "cell 2, site 156", "atoms_with_no_defect": "In48 Zn24 O96", "side_Å": 13.0, "film's_density_g/cm³": 6.48}, "charge": "−1", "hydrogen_is": "a hydroxyl", "atoms_within_4_Å_of_the_defect_or_described_below,_by_their_numbers_in_this_cell,_xyz_in_Å": "H 168: 0.00 0.00 0.00; O 143: 0.69 -0.68 -0.17; O 104: -0.86 1.68 0.37; Zn 48: 0.75 1.51 1.38; In 21: 0.78 -0.74 -2.33; O 163: 1.00 1.45 -2.15; Zn 53: -0.55 2.54 -1.37; In 33: -1.23 -2.32 1.57; In 43: 2.93 -0.85 0.36; O 156: 2.41 0.34 2.08; O 88: -1.21 -0.89 -2.95; O 149: -1.98 -0.80 2.72; O 115: 2.13 2.64 0.72; In 44: 0.71 -3.42 0.03; Zn 50: 2.58 2.22 -1.17; O 164: 0.33 -2.98 -2.01; O 158: -2.62 -2.50 -0.27; O 72: 2.81 -1.33 -1.88; Zn 71: -2.25 2.60 1.34; O 134: 0.26 1.75 3.34; O 150: 2.60 -2.92 0.72; In 19: -1.81 -2.78 -2.21", "about_this_form": ["This form is a minimum in r²SCAN, but not in HSE06. Relaxing it in HSE06 in our DFT code led to another structure, with a move of 1.0 Å and a formation energy about 0.1 eV lower. All values here, HSE06's included, are at r²SCAN's structure.", "In r²SCAN this form's highest filled level lies over the conduction edge or within 0.3 eV of it, so in a larger cell the band may take its electrons.", "Its H is bonded as at charge +1, and metals nearby trap the two further electrons. Except in Ga-rich films with no In, such forms nearly always lie over their site's form at +1 in HSE06, even with the Fermi level at the conduction edge.", "The film doesn't go back once this defect is undone, so its changes include a lasting rearrangement."], "nuclei": [{"nucleus": "²H of atom 168", "is": "a hydroxyl's H", "neighbours_(and_how_many_O_each_metal_has)": "nearest O at 0.984 and 1.92 Å; its O has In at 2.16 Å (6 O), In at 2.30 Å (6 O)", "C_Q_MHz": {"r²SCAN": 0.237, "LAK": 0.236, "HSE06": 0.238}, "η": {"r²SCAN": 0.07, "LAK": 0.07, "HSE06": 0.08}}, {"nucleus": "¹⁷O of atom 143", "is": "a hydroxyl's O", "neighbours_(and_how_many_O_each_metal_has)": "In at 2.16 Å (6 O), In at 2.30 Å (6 O); H at 0.984 Å", "from_the_defect_Å": 0.98, "in_the_perfect_film": "In at 2.19 Å (5 O), In at 2.21 Å (6 O), In at 2.21 Å (6 O), In at 2.22 Å (6 O)", "moved_from_there_Å": 0.39, "in_the_perfect_film_in_r²SCAN": {"C_Q_MHz": -1.81, "η": 0.64}, "C_Q_MHz": {"r²SCAN": -6.4, "LAK": -6.64, "HSE06": -6.48}, "η": {"r²SCAN": 0.53, "LAK": 0.5, "HSE06": 0.57}}, {"nucleus": "¹¹⁵In of atom 33", "is": "a metal with a share of the trapped electrons", "neighbours": "O at 2.04, 2.18 and 2.31 Å; nearest metal In at 2.71 Å", "from_the_defect_Å": 3.06, "in_the_perfect_film": "O at 2.14, 2.14, 2.15, 2.17, 2.21 and 2.47 Å; nearest metal Zn at 3.15 Å", "moved_from_there_Å": 2.09, "s_electrons_gained_in_r²SCAN": 0.21, "in_the_perfect_film_in_r²SCAN": {"C_Q_MHz": 186, "η": 0.2}, "C_Q_MHz": {"r²SCAN": -431, "LAK": -442, "HSE06": -460}, "η": {"r²SCAN": 0.65, "LAK": 0.63, "HSE06": 0.64}}, {"nucleus": "¹¹⁵In of atom 44", "is": "a metal with a share of the trapped electrons", "neighbours": "O at 2.08, 2.13 and 2.13 Å; nearest metal In at 2.71 Å", "from_the_defect_Å": 3.49, "in_the_perfect_film": "O at 2.09, 2.12, 2.18, 2.19 and 2.21 Å; nearest metal Zn at 3.13 Å", "moved_from_there_Å": 0.26, "s_electrons_gained_in_r²SCAN": 0.1, "in_the_perfect_film_in_r²SCAN": {"C_Q_MHz": 316, "η": 0.22}, "C_Q_MHz": {"r²SCAN": 129, "LAK": 135, "HSE06": 136}, "η": {"r²SCAN": 0.79, "LAK": 0.8, "HSE06": 0.78}}], "other_atoms_within_4_Å": {"columns": "the atom (and its neighbours), its distance from the defect in Å, C_Q in MHz in the perfect film in r²SCAN, the same here in r²SCAN, LAK and HSE06, and η here in r²SCAN", "rows": ["O 104 (Zn3, was InZn3) 1.92 1.37 3.38 3.09 3.53 0.38", "Zn 48 (4 O) 2.18 23.9 31.1 31.6 31.7 0.54", "In 21 (6 O) 2.57 97 153 -151 -161 0.99", "O 163 (In2Zn2) 2.78 2.10 1.39 1.36 1.45 0.94", "Zn 53 (4 O, was 5 O) 2.94 -7.2 -13.8 -13.9 -14.3 0.83", "In 43 (6 O) 3.07 93 -126 -126 -133 0.60", "O 156 (In3Zn) 3.20 2.30 -2.76 -2.59 -2.93 0.87", "O 88 (In3Zn) 3.31 1.09 3.14 2.79 3.37 0.23", "O 149 (In2Zn2) 3.46 2.42 -2.75 -2.54 -2.89 0.62", "O 115 (InZn3) 3.47 1.26 -1.12 -1.02 -1.22 0.64", "Zn 50 (5 O) 3.60 11.9 12.7 12.8 12.9 0.50", "O 164 (In3Zn) 3.61 -1.79 1.52 1.45 1.50 0.50", "O 158 (In3Zn, was In4) 3.63 1.99 2.34 2.09 2.38 0.68", "O 72 (In3Zn) 3.63 -0.96 0.64 0.60 0.66 0.58", "Zn 71 (4 O) 3.70 -17.8 18.0 18.5 18.5 0.53", "O 134 (In2Zn2) 3.78 -3.60 -3.15 -2.98 -3.37 0.30", "O 150 (In3Zn) 3.98 2.76 2.60 2.46 2.79 0.96", "In 19 (5 O) 3.99 314 186 182 196 0.48"]}, "run_times": ["r²SCAN ground state, with core levels and field gradients, in VASP, 2 runs (168 to 169 atoms): 654 to 731 s each on 16 vCPUs (AMD EPYC).", "LAK ground state, with core levels and field gradients, in VASP (169 atoms): 656 s on 16 vCPUs (Intel Xeon).", "HSE06 ground state, with core levels and field gradients, in VASP (169 atoms): 2,025 s on 16 vCPUs (Intel Xeon)."]}